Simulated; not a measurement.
{"formula": "Cu2PdAl", "space_group": "F-43m", "property": "relaxed structure and formation energy", "method": {"name": "r²SCAN", "program": "dft", "known_error": "On alloys and other crystals with few anions or none in our tests, it missed measured formation enthalpies by 0.05 eV per atom and volumes by 1.5% on average. Its competing phases and elements may have used any of our builds. Put on one zero, their energies agreed within 0.13 meV per atom in nine of ten, but about one magnetic run in fifty ended in another state."}, "notes": ["A learned potential took the relaxation's first steps, and DFT finished it. No distortion of lower symmetry was looked for, except any that an order of spins or orbitals brings, so the crystal may be unstable against one.", "The hull is built from a list of measured and predicted phases of these elements, in the same method. Most of those were relaxed by a learned potential and then loosely by DFT, which in a few left the potential's cell as it was.", "In our tests the cohesive energies of 22 transition metals missed by 0.4 eV per atom on average, and a compound carries its elements' errors in proportion.", "The states at the Fermi level are averaged over about 0.1 eV.", "A label such as Cu1 counts that element's sites, in the structure's order.", "The formation energy is relative to fcc Cu, fcc Pd (ferromagnetic in r²SCAN, unlike the real metal; the moments lower that metal by about 10 meV per Pd atom) and fcc Al.", "Our list of phases has no other structure of this formula, so none was compared."], "structure": {"cell": {"a": 5.916}, "sites": [["Cu", "4a", 0, 0, 0], ["Cu", "4c", 0.25, 0.25, 0.25], ["Pd", "4b", 0.5, 0.5, 0.5], ["Al", "4d", 0.75, 0.75, 0.75]], "relaxed_in": "r²SCAN", "before_relaxation": {"source": "a calculated one from the Open Quantum Materials Database", "space_group": "F-43m", "cell": {"a": 5.956}, "sites": [["Cu", "4a", 0, 0, 0], ["Cu", "4c", 0.25, 0.25, 0.25], ["Pd", "4b", 0.5, 0.5, 0.5], ["Al", "4d", 0.75, 0.75, 0.75]]}}, "values": {"formation_energy_eV_per_atom": -0.389, "energy_above_hull_meV_per_atom": 74, "cohesive_energy_eV_per_atom": 4.26, "band_gap_eV": 0.0, "states_at_fermi_level_per_eV_per_atom": 0.31, "unenhanced_sommerfeld_coefficient_mJ_per_K2_per_mol_of_atoms": 0.73, "density_g_per_cm3": 8.36, "volume_Å3_per_atom": 12.94, "magnetic_order": "none", "dimensions_of_bonding": 3, "is_polar": false, "nearest_neighbours_Å": {"Cu–Al": 2.56, "Cu–Cu": 2.56, "Cu–Pd": 2.56}, "neighbours": {"Cu1": "4 Cu at 2.56 Å, 4 Al at 2.56 Å and 6 Pd at 2.96 Å", "Cu2": "4 Pd at 2.56 Å, 4 Cu at 2.56 Å and 6 Al at 2.96 Å", "Pd": "10 Cu (4 at 2.56 and 6 at 2.96 Å) and 4 Al at 2.56 Å", "Al": "10 Cu (4 at 2.56 and 6 at 2.96 Å) and 4 Pd at 2.56 Å"}, "lowest_mixture_of_other_formulas": [{"formula": "PdAl", "space_group": "P2_13", "share_of_atoms": 0.5, "formation_energy_eV_per_atom": -0.926, "structure_is_from": "the Materials Project"}, {"formula": "Cu", "share_of_atoms": 0.5}], "energy_above_that_mixture_meV_per_atom": 74}, "notes_on_the_results": {"notes": ["No lower state came from starting with parallel spins."]}, "run_times": {"relaxation_and_ground_state": ["The learned potential PET-MAD, first guess at the structure, which DFT may not use (4 atoms): 11 s on 4 vCPUs (AMD EPYC).", "r²SCAN single point, 4 runs (4 atoms): from 5 s (9×9×9 k-mesh, light settings) to 10 s (9×9×9 k-mesh, spin-polarised, light settings) on 4 vCPUs (Intel Xeon), summing to 34 s.", "r²SCAN relaxation, 2 runs (4 atoms, 4 steps): 13 s (9×9×9 k-mesh) and 14 s (16×16×16 k-mesh) on 4 vCPUs (Intel Xeon).", "r²SCAN single point with band energies (4 atoms, 1,024 k-points, bands at 145 k-points): 15 s on 4 vCPUs (Intel Xeon).", "Together these used 5.8 vCPU-minutes."]}}